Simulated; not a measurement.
{"formula": "PbRuCl6", "space_group": "C2/m", "property": "Bader charges", "method": {"name": "r²SCAN+rVV10, with Bader's analysis of the density", "program": "our DFT code", "known_error": "In our tests on over 100 crystals, our DFT code's and VASP's mean charges of an element differed by 0.01 e in the median, and by about 0.3 e at most, in perchlorates, where our DFT code's match a calculation with all the electrons."}, "notes": ["Sites are numbered by element in the order of the structure's list, and are given only where an element's atoms differ by 0.05 e or more.", "A Bader charge is not an oxidation state: in a salt it's usually smaller, and in an alloy it also counts how the atoms share the space.", "Our own script averages the atoms' charges, and gives any maximum of the density on a bond between two like atoms of a non-metal or metalloid to those atoms.", "The values leave out spin–orbit coupling.", "The remaining notes are on the crystal's structure and ground state.", "Without a U, the gap in r²SCAN+rVV10 of a compound with moments on an open d shell can be several times too narrow.", "The magnetic orders were compared without spin–orbit coupling, which is strong on Ru, and can change which is lowest.", "r²SCAN+rVV10 can choose the wrong magnetic order, or give one to a crystal that really has none."], "values": {"mean_charges_e": {"Pb": 1.38, "Ru": 1.4, "Cl": -0.46}, "charges_of_unlike_sites_e": {"Cl1": -0.42, "Cl2": -0.49}, "mean_basin_volumes_Å3": {"Pb": 25.1, "Ru": 12.5, "Cl": 28.2}}, "structure": {"cell": {"a": 7.78, "b": 8.825, "c": 7.288, "beta": 119.84}, "sites": [["Pb", "2a", 0, 0, 0], ["Ru", "2c", 0, 0, 0.5], ["Cl", "4i", 0.2776, 0, 0.4663], ["Cl", "8j", 0.136, 0.1848, 0.7672]], "relaxed_in": "r²SCAN+rVV10", "starting_structure": "a calculated one from the Alexandria database"}, "ground_state": {"method": "r²SCAN+rVV10", "program": "our DFT code", "energy_above_hull_meV_per_atom": 71, "magnetic_order": "antiferromagnetic"}, "notes_on_the_results": {"notes": ["The basins leave out 5% of the cell, where the density is under 0.001 electrons per bohr³."]}, "run_times": {"this_property": ["Our DFT code, r²SCAN+rVV10 single point with Bader charges (16 atoms, 90 k-points, spin-polarised): 38 s on 16 vCPUs (Intel Xeon)."]}}